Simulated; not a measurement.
{"material": "amorphous Si₈₄Al₁₆ oxynitride with 59% N", "nominal_atomic_percent": {"Al": 6.44, "N": 35.23, "O": 24.49, "Si": 33.84}, "how_its_cells_were_made": "The learned potential PET-MAD-S 1.6 cooled 6 melts of about 98 atoms (starting temperature 3900 to 4100 K) at 86 to 91 K/ps, with its pressure corrected to DFT's, to 45% of their starting temperature, and then to 300 K in a few ps. VASP, in r²SCAN+rVV10 without spin, then relaxed each glass's atoms and volume at 0 K. Springs kept the hot anions from pairing. So fast a quench leaves more disorder than a real glass has, and the composition may really crystallise or unmix.", "cell": "Number 4 of 6. One cell's values scatter about the glass's.", "atoms_in_the_cell": {"Al": 7, "N": 35, "O": 24, "Si": 33}, "structure": {"method": "A learned potential's quench, last relaxed in r²SCAN+rVV10 by our DFT code.", "cubic_cell_side_angstrom": 10.474, "positions_angstrom": {"Al": [[4.34, 2.12, 6.3], [7.29, 4.39, 5.01], [3.0, 8.55, 10.38], [7.91, 7.27, 6.36], [7.42, 2.98, 2.35], [10.12, 4.85, 6.14], [2.19, 0.09, 7.65]], "N": [[9.91, 0.37, 10.06], [9.44, 7.81, 0.07], [4.78, 9.53, 0.42], [6.65, 7.42, 9.79], [10.42, 8.71, 5.53], [8.72, 5.61, 9.61], [1.17, 4.64, 3.16], [7.11, 5.53, 3.33], [5.71, 3.44, 2.71], [3.65, 8.93, 2.7], [9.44, 9.96, 1.89], [9.7, 0.86, 4.24], [4.43, 3.11, 7.85], [3.06, 3.27, 3.51], [1.28, 5.59, 5.34], [0.22, 2.15, 1.7], [0.65, 9.61, 8.08], [2.58, 3.19, 6.18], [7.39, 3.14, 8.46], [1.91, 7.32, 3.09], [6.49, 9.83, 2.76], [5.55, 9.65, 8.52], [2.33, 4.39, 0.94], [1.14, 1.69, 8.08], [1.22, 10.17, 3.35], [7.93, 1.62, 1.32], [3.69, 6.77, 10.12], [0.27, 3.14, 5.33], [6.2, 1.37, 7.2], [8.02, 2.8, 5.67], [8.92, 7.81, 7.75], [1.46, 9.03, 0.82], [8.62, 5.73, 5.48], [4.1, 5.82, 2.95], [3.64, 5.69, 6.88]], "O": [[9.01, 1.02, 7.5], [4.38, 1.09, 2.25], [3.02, 10.14, 9.23], [9.53, 3.05, 9.97], [1.36, 7.26, 7.33], [3.19, 7.66, 5.25], [6.15, 9.65, 5.65], [7.4, 9.81, 0.19], [5.35, 7.7, 4.03], [7.8, 7.99, 4.56], [5.19, 1.61, 9.81], [1.06, 6.36, 10.07], [3.89, 0.35, 6.84], [4.92, 1.77, 4.73], [5.89, 4.6, 5.99], [6.24, 7.07, 6.79], [10.1, 4.94, 1.2], [9.77, 6.69, 3.24], [2.28, 4.53, 8.8], [1.44, 0.65, 5.82], [5.78, 5.39, 0.85], [5.56, 5.36, 8.64], [8.75, 3.38, 3.4], [9.79, 4.2, 7.67]], "Si": [[0.8, 6.28, 3.71], [1.93, 8.91, 2.47], [5.51, 10.31, 6.97], [7.78, 10.41, 1.66], [5.8, 2.49, 8.53], [2.4, 6.66, 6.24], [4.54, 0.15, 9.57], [5.67, 5.18, 2.49], [8.78, 4.06, 8.93], [9.46, 1.77, 0.48], [7.79, 2.04, 7.14], [0.74, 3.83, 1.63], [4.82, 10.01, 2.13], [10.45, 0.67, 2.7], [6.22, 9.01, 9.95], [1.19, 2.18, 6.5], [10.33, 0.6, 8.43], [2.44, 5.52, 10.09], [10.24, 9.32, 0.45], [8.34, 6.48, 3.94], [3.2, 4.16, 7.54], [5.38, 6.24, 9.98], [0.06, 8.35, 7.17], [0.41, 10.14, 4.88], [2.91, 4.68, 2.51], [8.34, 7.26, 9.29], [6.4, 8.86, 4.23], [4.51, 2.36, 3.31], [3.71, 7.45, 3.65], [1.82, 3.86, 4.66], [9.28, 2.43, 4.63], [10.03, 6.17, 0.12], [5.37, 5.74, 7.01]]}}, "density": {"method": "The volume that VASP's r²SCAN+rVV10 gave after the learned potential's quench.", "known_error": "It was 4% from the measured density (root mean square) in 45 oxide glasses and dense films.", "g_per_cm3": 2.88}, "thermal_conductivity": {"method": "Calculated by the harmonic theory of Allen and Feldman, in r²SCAN+rVV10 without spin, by our plane-wave PAW DFT code. That relaxed the cell's atoms again at its volume, to 0.003 eV/Å, and found its force constants by perturbation theory, at 500 eV and Γ. They were interpolated to 4×4×4 wavevectors, with the long-ranged forces of the Born charges. A mode's diffusivity sums its couplings to the others by the heat flux, and we gave that sum's delta function a Gaussian's standard deviation of 1.8 meV, which is four spacings of the lower half of the modes. The modes have Bose–Einstein statistics, and the structure is frozen at every temperature. Anharmonicity, the long free paths of sound waves, any electrons' heat and a film's interfaces are left out.", "known_error": "It usually reads low, and it failed its check on films. For about 55 bulk oxide glasses at room temperature, it gave a median 0.8 of the measured value, and 0.65 to 1.1 for eight in ten. About a quarter of those were measured as diffusivities, which we multiplied by our own heat capacities. For 19 oxide and nitride films the median was 0.8 too, but that range was 0.5 to 1.6, and it predicted the changes between one laboratory's films no better than assuming none. In–Zn and In–Ga–Zn oxides read 0.45 to 0.75, and no oxide of Hf or Zr could be checked. Other temperatures are nearly unchecked, and the cold values can be much lower still, as Si₃N₄'s was at 100 K.", "cautions": ["Some of these results are doubtful; see the notes after them."], "at_300_k_w_per_m_k": 1.24, "along_x_y_and_z_at_300_k_w_per_m_k": [1.3, 1.19, 1.22], "by_temperature_w_per_m_k": {"100 K": 0.479, "150 K": 0.75, "200 K": 0.958, "250 K": 1.12, "300 K": 1.24, "400 K": 1.4, "500 K": 1.5, "600 K": 1.57}, "notes_on_the_results": {"cautions": ["In this cell, halving or doubling the Gaussian changes the value at 100 K by 15%."]}}, "dielectric_response": {"method": "Perturbation theory in r²SCAN+rVV10 by our DFT code, on a shifted 2×2×2 mesh, with the ions' part from the harmonic modes at Γ. One soft mode can dominate that part in a cell.", "known_error": "These weren't themselves checked against measurements. In 356 oxide cells both constants were a median 2% above those of a method in VASP, whose static constant erred by about 25% against measured oxides. That one was 1.6 to 1.8 times too high for five of nine films with much La or Zr, and only 0.4 to 0.6 of the four highest measured constants, those of Nb₂O₅, SrTa₂O₆, LaLuO₃ and a bismuth borate.", "electronic_dielectric_constant": 3.37, "static_dielectric_constant": 7.3, "mean_born_charges_e": {"Al": 2.76, "N": -2.28, "O": -1.94, "Si": 3.24}}, "run_times": ["r²SCAN+rVV10 relaxation, perturbation theory with a field and Allen–Feldman sums in our DFT code (99 atoms): 375 s on 16 vCPUs (AMD EPYC)."]}